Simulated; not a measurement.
{"formula": "Rb3AsSe4", "space_group": "Pnma", "property": "Bader charges", "method": {"name": "r²SCAN+rVV10, with Bader's analysis of the density", "program": "our DFT code", "known_error": "In our tests on over 100 crystals, our DFT code's and VASP's mean charges of an element differed by 0.01 e in the median, and by about 0.3 e at most, in perchlorates, where our DFT code's match a calculation with all the electrons."}, "notes": ["Sites are numbered by element in the order of the structure's list, and are given only where an element's atoms differ by 0.05 e or more.", "A Bader charge is not an oxidation state: in a salt it's usually smaller, and in an alloy it also counts how the atoms share the space.", "Our own script averages the atoms' charges, and gives any maximum of the density on a bond between two like atoms of a non-metal or metalloid to those atoms.", "The remaining notes are on the crystal's structure and ground state.", "The gap in r²SCAN+rVV10 is typically 20 to 30% too narrow, by our tests."], "structure": {"cell": {"a": 9.631, "b": 11.319, "c": 9.927}, "sites": [["Rb", "4c", 0.1479, 0.25, 0.0902], ["Rb", "8d", 0.0505, 0.5423, 0.305], ["As", "4c", 0.2265, 0.25, 0.5254], ["Se", "4c", 0.0098, 0.25, 0.4185], ["Se", "4c", 0.1948, 0.25, 0.7568], ["Se", "8d", 0.1537, 0.5793, 0.9664]], "relaxed_in": "r²SCAN+rVV10", "starting_structure": "a calculated one from the Materials Project"}, "values": {"mean_charges_e": {"Rb": 0.81, "As": 0.66, "Se": -0.77}, "charges_of_unlike_sites_e": {"Se1": -0.82, "Se2": -0.78, "Se3": -0.74}, "mean_basin_volumes_Å3": {"Rb": 29.3, "As": 17.7, "Se": 41.2}}, "ground_state": {"method": "r²SCAN+rVV10", "program": "our DFT code", "energy_above_hull_meV_per_atom": 0, "magnetic_order": "none"}, "run_times": {"this_property": ["Our DFT code, r²SCAN+rVV10 single point with Bader charges (32 atoms, 36 k-points): 31 s on 16 vCPUs (AMD EPYC)."]}}